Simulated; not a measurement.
{"formula": "K2MnNp2Se6", "space_group": "C2/m", "property": "electric field gradients and quadrupole couplings", "method": {"name": "r²SCAN+rVV10", "program": "dft", "known_error": "In our tests on 74 crystals, none a known magnet or with a U, 83 quadrupole couplings lay typically 10% from the measured ones, but small ones can be far off, and in four salts with nearly degenerate d orbitals Fe's Mössbauer splittings were mostly 1.6 to 3 times too large."}, "notes": ["The gradients are for atoms at rest. Vzz is the tensor's principal value of largest size. A coupling is the size of eQVzz/h, for the isotope's tabulated quadrupole moment Q (Stone, IAEA, INDC(NDS)-0833, 2021). A site's number counts its element's sites in the structure's order.", "Spin–orbit coupling is left out, which can move the gradients at and beside Np. In our tests it moved some heavy elements' by next to nothing, and Bi's in Bi₂Se₃ by over half.", "The gradients are those of the magnetic state, whose order, uneven filling of the orbitals or slight distortion can give a site a gradient or an asymmetry that the structure's symmetry forbids. Where it makes a site's atoms differ, the largest is given. An NQR line leaves out the hyperfine field of that order, which would split it.", "The remaining notes are on the crystal's structure and ground state.", "A partly filled 5f shell has several states in r²SCAN, and a calculation can end in one that is up to 0.1 eV per atom above the lowest, with another gap and another ranking of the magnetic orders.", "The ground state's moments on neptunium are the spins alone, without the orbital moments that spin–orbit coupling brings. The real moments on neptunium, and their order, may be quite different, or they may vanish.", "r²SCAN puts the filled 5f levels of neptunium too high and the empty ones too low, so the real gap may be much wider than r²SCAN's.", "r²SCAN+rVV10 can choose the wrong magnetic order, or give one to a crystal that really has none."], "structure": {"cell": {"a": 7.055, "b": 12.205, "c": 8.045, "beta": 106.91}, "sites": [["K", "4g", 0, 0.1661, 0], ["Mn", "2c", 0, 0, 0.5], ["Np", "4h", 0, 0.3337, 0.5], ["Se", "4i", 0.2588, 0, 0.3011], ["Se", "8j", 0.2313, 0.1646, 0.701]], "relaxed_in": "r²SCAN+rVV10", "starting_structure": "a calculated one from the Alexandria database"}, "values": {"sites": {"K": {"Vzz_1e21_V_per_m2": -1.54, "asymmetry": 0.02, "isotope": "39K", "quadrupole_coupling_size_MHz": 2.25, "highest_NQR_line_MHz": 1.12}, "Mn": {"Vzz_1e21_V_per_m2": -1.05, "asymmetry": 0.77, "Vzz_axis": "towards a neighbouring Se", "isotope": "55Mn", "quadrupole_coupling_size_MHz": 8.38, "highest_NQR_line_MHz": 2.3}, "Np": {"Vzz_1e21_V_per_m2": null}, "Se1": {"Vzz_1e21_V_per_m2": 4.3, "asymmetry": 0.1}, "Se2": {"Vzz_1e21_V_per_m2": 4.37, "asymmetry": 0.14}}}, "ground_state": {"method": "r²SCAN+rVV10", "program": "dft", "energy_above_hull_meV_per_atom": 40, "magnetic_order": "antiferromagnetic"}, "notes_on_the_results": {"notes": ["In 10²¹ V/m², Vzz comes out as +10.3 (asymmetry 0.10) at Np. That isn't given as a value, since the f shell may be partly filled, and this calculation can't be relied on for which of its orbitals are filled.", "By Löwdin's projections, Mn's d orbitals hold 5.32 electrons, and dxy + dx²−y² − (dxz + dyz)/2 − dz² is −0.02, with z along the axis of Vzz. These counts move charge from anions to cations, so they compare only between sites with like neighbours, and to about 0.03 electron. A positive imbalance makes Vzz more positive, but uneven p orbitals, which aren't counted, often outweigh it."]}, "run_times": {"this_property": ["r²SCAN+rVV10 single point with electric field gradients (22 atoms, 72 k-points, spin-polarised): 5.9 min on 16 vCPUs (Intel Xeon).", "r²SCAN+rVV10 single point (22 atoms, 72 k-points, spin-polarised): 3.5 min on 16 vCPUs (Intel Xeon).", "Together these used 2.5 vCPU-hours."]}}